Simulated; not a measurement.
{"formula": "K2SnAsH", "space_group": "P2_1/m", "property": "band gap", "method": {"name": "HSE06, without phonons or spin–orbit coupling, but for the values that name the coupling", "program": "dft", "known_error": "In our tests on 150 semiconductors to which it gave 1 to 4 eV, HSE06 missed the measured gap by 0.3 eV on average, and was up to about 1 eV too narrow in ionic ones."}, "notes": ["The change that spin–orbit coupling makes to the gap is from HSE06 made self-consistent with it.", "Coordinates of k are in the reciprocal axes of the conventional cell."], "structure": {"cell": {"a": 6.665, "b": 4.111, "c": 10.526, "beta": 102.64}, "sites": [["K", "2e", 0.202, 0.25, 0.3999], ["K", "2e", 0.7175, 0.25, 0.9407], ["Sn", "2e", 0.681, 0.25, 0.3088], ["As", "2e", 0.1602, 0.25, 0.8022], ["H", "2e", 0.4174, 0.25, 0.2066]], "relaxed_in": "r²SCAN+rVV10", "starting_structure": "a calculated one from the Alexandria database"}, "values": {"band_gap_eV": 1.17, "gap_type": "direct", "valence_top_at": "zone-boundary point k = (0.5, 0, −0.5)", "conduction_bottom_at": "zone-boundary point k = (0.5, 0, −0.5)", "least_direct_gap_eV": 1.17, "band_gap_with_spin_orbit_eV": 1.16, "least_direct_gap_with_spin_orbit_eV": 1.16}, "ground_state": {"method": "r²SCAN+rVV10", "program": "dft", "energy_above_hull_meV_per_atom": 0, "band_gap_eV": 0.88, "band_gap_with_spin_orbit_eV": 0.87, "magnetic_order": "none"}, "run_times": {"this_property": ["HSE06 single point with band energies, 2 runs (10 atoms): 9 s (18 k-points, bands at 2 k-points) and 19 s (70 k-points, bands at 4 k-points) on 16 vCPUs.", "HSE06+SOC single point with band energies (10 atoms, 18 k-points, bands at 2 k-points): 46 s on 16 vCPUs (AMD EPYC).", "Together these used 20 vCPU-minutes."]}}